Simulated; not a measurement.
{"title": "Electromigration: the electrons' wind on dissolved Rh as it jumps into a vacancy of Ta", "method": "Plane-wave PAW DFT, at 570 eV with a Fermi–Dirac smearing of 0.1 eV and no spin–orbit coupling, in a cell of 64 sites at the cold lattice. r²SCAN relaxed this named jump's ends, from shaken starts, and its path, by a nudged elastic band of five images, and searched its start and top for lower electronic states. Other routes through the crystal weren't searched here. On a spline through that band, and with no further relaxation, 11 images (half of them by symmetry) gave self-consistent Hamiltonians on 5×5×5 k-points, which the program projected on s, p and d orbitals on 2×2×2. The highest energy is that of a parabola through the top three. The wind is from our own script, and not from that program. It sets each Hamiltonian into the infinite crystal, solves for the scattered waves at the Fermi level (broadened by 0.06 eV) to all orders, fills them as a current would with one relaxation time for all, and sums their work on the atom and its yielding neighbours. Between images it interpolates the Hamiltonians by a cubic, and takes more points of that wherever the force peaks. PBEsol, RPBE and LAK take the same path, scaled to each one's own volume of the crystal, and start from the same spin state. This is a jump in the bulk, whereas atoms in a thin line mostly move along its boundaries and faces. LAK's energies aren't given.", "our tests": "From cells of 64 sites to ones of 108 or 125, r²SCAN's K changed by 1 to 11% for the own atoms of Al, Cu and Mo, by 9 µΩ·cm (over half of a value near zero) for Rh's, and by 40% for Ni in NiAl. From about 100 sites to twice as many, it changed by 7% for that jump and by 4% for one of Al in CuAl2. Twice as many images changed it by 2% or less for Mn in Cu and Nb in Al3Nb, by 3 and 12 µΩ·cm (17% and nearly all, of values near zero) for Ir in IrAl and Rh in RhSi, and by 6 to 48% for Co in Cu, Rh, Ir, W and Co2Si, whose electronic state seems to switch on the way. A band of 11 images changed it by at most 5% in five crooked jumps, and twice the broadening raised Mo's by 11%. On unrelaxed jumps in PBEsol, a rough second route through the program's own linear response gave the force at the top within about 15% in Cu and Al and 35% in Mo. The single relaxation time is untested, and matters most where electrons and holes nearly cancel.", "lab check": "This method missed its lab check. Against 14 firmly measured effective charges times resistivities, nearly all in noble or simple metals, the main method had the wrong sign in 1 (sodium, whose cold cell distorted), and erred by a factor of 1.7 on average, with a wrong sign counted as tenfold. Against 14 less certain ones it had the wrong sign in 4, and the factor was 3.3. In transition metals its sign was wrong in 3 of 4. Most measurements include the direct force, and laboratories differ severalfold. We found none for Ru, Mo, Rh, Ir, W or a compound.", "host": {"formula": "Ta", "structure": "bcc", "space group": "Im-3m (229)", "a, b and c in r²SCAN, Å": [3.305, 3.305, 3.305]}, "jump": {"sites": "from the Ta site to another", "length, Å": 2.86, "in units of a, b and c": [0.5, 0.5, 0.5]}, "result": {"about": "K is the current's work over the whole jump, divided by the jump's length, the charge e and the current density. It's negative where the atom is pushed along the electrons' flow, towards the anode, and K over the metal's resistivity is the wind's part of this jump's effective charge Z*. The field's direct force isn't in it. An element's measured Z* combines all the jumps that carry it through the crystal, and a solute's also has the flow of vacancies around it.", "the wind's coefficient K, in µΩ·cm, for a current along the jump": {"r²SCAN": 67, "PBEsol": 67, "RPBE": 66, "LAK": 45}, "K with the Fermi level 0.05 eV lower and higher, in r²SCAN": [65, 70], "direction": "As calculated, with the current along the jump, the wind pushes it against the electrons' flow in each method, and their range is 36% of their mean. K's real sign may be the opposite, since this method often had the wrong sign against the few, uncertain measurements in transition metals.", "the size of its mean force at 10 MA/cm², in r²SCAN, eV/µm": 0.067, "the highest energy over the start, with no current, eV": {"r²SCAN": 1.31, "PBEsol": 1.27, "RPBE": 1.13}, "rates": {"about": "The common logarithm of (kT/h) exp(−E/kT), per second, for this jump once the vacancy is there, with the highest energy as E. The prefactor is assumed, so it may be a power of ten or two off. In our tests, larger cells changed such barriers by up to 7%, or by up to about 2.5 powers of ten at 105 °C.", "105 °C": {"r²SCAN": -4.6, "PBEsol": -4.0, "RPBE": -2.2}, "400 °C": {"r²SCAN": 3.3, "PBEsol": 3.6, "RPBE": 4.7}}}, "along the path, in r²SCAN": {"the atom's progress along the jump at each image, Å": [-0.08, 0.21, 0.52, 0.83, 1.14, 1.43, 1.72, 2.04, 2.36, 2.66, 2.94], "energy at each image, eV": [0.0, 0.23, 0.76, 1.24, 1.31, 1.26, 1.31, 1.24, 0.76, 0.23, 0.0], "K in each stretch between images, µΩ·cm": [-71, 20, 139, 135, 86, 84, 132, 139, 20, -73], "its nearest atoms in r²SCAN, Å": {"at the start": ["1 Ta at 2.78", "3 Ta at 2.81", "3 Ta at 2.82", "1 Ta at 3.28", "2 Ta at 3.29", "3 Ta at 3.30"], "at the top": ["3 Ta at 2.72", "3 Ta at 2.80", "3 Ta at 3.25"]}, "the whole defect's resistivity, µΩ·cm per at.%": {"by our script, with Ziman's formula, along the jump": {"at the start": 8.51, "at the middle image": 11.7}, "at the start, as a mean over directions": {"by that formula": 8.33, "by the program's own solver, in r²SCAN": 8.2}}}, "series": ["The electrons' wind on dissolved Rh in conductors for wiring", "The electrons' wind on atoms that jump 2.86 Å into a vacancy of Ta"], "structures, in r²SCAN": {"crystal": {"primitive vectors, Å": [[-1.6527, 1.6527, 1.6527], [1.6527, -1.6527, 1.6527], [1.6527, 1.6527, -1.6527]], "atoms, Å": ["Ta 0 0 0"], "supercell, in primitive vectors": [[4, 0, 0], [0, 4, 0], [0, 0, 4]]}, "the jump's two sites, Å": [[0.0, 0.0, 0.0], [1.6527, 1.6527, 1.6527]], "the atom and its nearest at the start, from its first site": ["Rh -0.044 -0.046 -0.045", "Ta -1.649 -1.648 -1.646", "Ta 1.637 -1.634 -1.634", "Ta -1.636 -1.636 1.636", "Ta -1.635 1.636 -1.635", "Ta 1.592 -1.662 1.59", "Ta 1.593 1.59 -1.664", "Ta -1.665 1.591 1.59", "Ta 0.102 3.233 0.101", "Ta 0.1 0.103 3.235", "Ta 3.238 0.102 0.1", "Ta -0.017 -3.343 -0.017", "Ta -0.016 -0.017 -3.344", "Ta -3.344 -0.018 -0.017", "Ta 0.001 -3.289 -3.287", "Ta -3.289 0 -3.289", "Ta -3.289 -3.29 0.002", "Ta 3.218 0.083 3.22", "Ta 0.08 3.218 3.219", "Ta 3.222 3.221 0.078"], "the atom and its nearest at the top, from its first site": ["Rh 0.608 0.603 0.607", "Ta 1.612 -1.715 1.61", "Ta 1.612 1.61 -1.714", "Ta -1.718 1.608 1.608", "Ta 0.062 0.065 3.297", "Ta 3.301 0.064 0.063", "Ta 0.064 3.297 0.064", "Ta 1.608 -1.579 -1.581", "Ta -1.579 1.604 -1.579", "Ta -1.584 -1.583 1.607", "Ta 3.189 0.105 3.191", "Ta 0.105 3.187 3.189", "Ta 3.196 3.194 0.099", "Ta -1.575 -1.574 -1.572", "Ta 0.01 -3.38 0.01", "Ta 0.011 0.01 -3.381", "Ta -3.384 0.008 0.008", "Ta 3.274 3.274 3.272", "Ta 5.035 1.664 1.664", "Ta 1.663 5.034 1.661", "Ta 1.662 1.663 5.036"]}, "run_times": ["r²SCAN relaxation of the perfect crystal (1 atoms): 8 s on 8 vCPUs (AMD EPYC).", "r²SCAN relaxations and nudged elastic band in the DFT code, in which at least one calculation stopped for want of memory (63 atoms): 5,711 s on 16 vCPUs (Intel Xeon 6975P-C).", "r²SCAN relaxations and nudged elastic band in the DFT code (63 atoms): 212 s on one H100.", "r²SCAN single points along a jump, with their models in local orbitals, in the DFT code (63 atoms): 1,752 s on 16 vCPUs (Intel Xeon).", "PBEsol stresses of the perfect crystal, for its volume, in the DFT code (1 atoms): 8 s on 8 vCPUs (AMD EPYC).", "PBEsol single points along a jump, with their models in local orbitals, in the DFT code (63 atoms): 1,586 s on 16 vCPUs (Intel Xeon 6975P-C).", "RPBE stresses of the perfect crystal, for its volume, in the DFT code (1 atoms): 8 s on 8 vCPUs (AMD EPYC).", "RPBE single points along a jump, with their models in local orbitals, in the DFT code (63 atoms): 1,122 s on 16 vCPUs (AMD EPYC).", "LAK stresses of the perfect crystal, for its volume, in the DFT code (1 atoms): 8 s on 8 vCPUs (AMD EPYC).", "LAK single points along a jump, with their models in local orbitals, in the DFT code (63 atoms): 2,092 s on 16 vCPUs (Intel Xeon 6975P-C).", "r²SCAN residual resistivity in the DFT code (63 atoms): 467 s on 16 vCPUs (Intel Xeon)."]}